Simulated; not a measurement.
{"formula": "Y5Zn2", "space_group": "C2/c", "property": "magnetic ground state among collinear orders", "method": {"name": "r²SCAN", "program": "dft", "known_error": "On metals with no moment on V to Ni or in an f shell in our tests, it told rightly whether a magnet has a net moment or is an antiferromagnet in 4 of 7, gave moments to 7 of 18 that have no magnetic order, and made weak magnets' moments several times too large. Its competing phases and elements may have used any of our builds. Put on one zero, their energies agreed within 0.13 meV per atom in nine of ten, but about one magnetic run in fifty ended in another state."}, "notes": ["The moments are spins alone, and a site's is that within a sphere whose radius is about 0.4 of its atom's shortest bond.", "A label such as Y1 counts that element's sites, in the structure's order.", "The polarisation is averaged over about 0.1 eV."], "caution": "Some of these results are doubtful; see the notes after them.", "values": {"magnetic_order": "ferromagnetic", "kind_of_order_is_decided_in_this_method": false, "net_moment_μB_per_formula_unit": 0.59, "magnetisation_T": 0.035, "site_moments_μB": {"Y1": 0.04, "Y2": 0.06, "Y3": 0.04}, "spin_polarisation_at_fermi_level_percent": 36, "list_of_orders": [{"order": "parallel spins", "energy_meV_per_magnetic_atom": 0}, {"order": "no moments", "energy_meV_per_magnetic_atom": 1.1}]}, "structure": {"cell": {"a": 16.643, "b": 6.734, "c": 7.012, "beta": 94.4}, "sites": [["Y", "4e", 0, 0.0488, 0.25], ["Y", "8f", 0.0939, 0.3791, 0.9496], ["Y", "8f", 0.223, 0.0557, 0.2893], ["Zn", "8f", 0.1107, 0.2128, 0.5529]], "relaxed_in": "r²SCAN", "starting_structure": "a calculated one from the Alexandria database"}, "ground_state": {"method": "r²SCAN", "program": "dft", "energy_above_hull_meV_per_atom": 57}, "notes_on_the_results": {"notes": ["By their coarse meshes of k-points, the list's energies can be several meV off.", "The magnetic order is undecided, since the lowest states are too close to rank with confidence. One of them has no moments, and the values are for another. DFT often gives a metal weak moments that the real one lacks, so this one's may not be real.", "This is the lowest state found from eight collinear starts. The list's distances and energies, per Y or Zn atom, are from rougher runs with fewer k-points, on the structure relaxed from parallel spins. With the full k-points, and relaxed only where that promised a gain, the best other state lies 1.2 meV per Y or Zn atom higher."]}}